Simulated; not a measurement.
{"property": "adsorption energy", "adsorbate": "MoOCl4", "adsorbate_name": "tetrachlorooxomolybdenum", "adsorbate_formula": "Cl4MoO", "surface": "Ru(0001), with a quarter layer of O in hcp hollows (2×2)", "series": ["Adsorption of compounds of Mo on Ru(0001), with a quarter layer of O in hcp hollows (2×2), changing the ligands", "Adsorption of MoOCl4 on metals with adsorbed O, changing the metal, with its usual cover of O", "Adsorption of MoOCl4 on the metals, nitrides and oxides that meet in selective deposition, changing the surface", "Adsorption of MoOCl4 on Ru(0001), changing how the surface is ended"], "definition": "The energy of the slab with one adsorbate, less those of the relaxed clean slab and the free adsorbate, so that a negative one means binding. It has no zero-point, thermal or spin–orbit term.", "method": "Plane-wave PAW DFT, with a dipole correction and Gaussian smearing of 0.2 eV, extrapolated to none. r²SCAN+rVV10 relaxed the slabs at a cutoff of 570 eV with a shifted 2×2 mesh, and their energies are single points with a shifted 3×3 mesh. rev-vdW-DF2 and vdW-DF2 each relaxed the lowest structure and its references again, with no search of its own (so a looser form may be lower in it) and with the slab scaled to its own lattice, at 510 eV (570 for vdW-DF2). The free adsorbate is in a box, at Γ with 0.01 eV of smearing. The DFT code's cutoffs are the middle of a smooth edge, and its single points have its search for lower electronic states. The slab's runs have no spin, and that with the adsorbate was tested for a magnetic state.", "slab": "The slab was cut from the bulk crystal, with 4 atomic layers. The lowest 2 are held at the bulk's places. Its cell has 64 Ru and 4 O, and one adsorbate on one side, which is 0.99 per nm².", "search": "The learned potential PET-MAD with D3 and another learned potential proposed poses from 208 starts and 48 further moves. DFT took a few steps in 13 trials, and went on to relax 5. The search was for the whole molecule, and didn't look for its reactions, whose products may lie much lower. Starts were put in contact, so a barrier may lie between the gas and a structure here.", "known_errors": "This sort of face wasn't checked against measurements. On others r²SCAN+rVV10 mostly bound small adsorbates too strongly, with mean errors of 23% for atoms, radicals and CO on bare metals, 31% for other molecules there and 41% on bare conducting compounds. Against the RPA on its own structures, on Cu, Ru, Mo and TiN, r²SCAN+rVV10 bound molecules more strongly by 0.42 eV on average (44%, in 38 cases), and atoms and radicals by 0.45 eV (12%, in 17). rev-vdW-DF2 did so by 21% and 13%. In 70 random cases, two searches that were at least as thorough as this one differed by over 0.05 eV in five (by up to 1.2 eV, or about 50%), and in a sixth only one of them found a minimum with the molecule whole. So a lower structure is missed in a few per cent or more. In 25 cases, 1.3 to 2 times the area moved the energy by 0.02 eV on average (1%), and 0.19 at most. On ten metallic faces two more held layers moved CO's and O's energies by 0.06 eV on average (2%), and by 0.13 at most.", "adsorption_energy_eV": {"r²SCAN+rVV10": -3.52, "rev-vdW-DF2": -3.04, "vdW-DF2": -2.14}, "agreement": "The 3 functionals agree on the sign. They span 1.38 eV, or 39% of r²SCAN+rVV10's value.", "lower_product_from_another_start": {"about": "So in r²SCAN+rVV10 the whole adsorbate is at best metastable. The barrier to this wasn't calculated and may be high, and other products may lie lower.", "binding": "It is split into Cl3MoO (bonded to the surface's O and Ru) and Cl (bonded to the surface's Ru). Within the adsorbate 1 Mo–Cl bond opened.", "energy_from_the_same_zero_eV": {"r²SCAN+rVV10": -4.28, "rev-vdW-DF2": -3.76, "vdW-DF2": -2.68}}, "log10_of_the_desorption_rate_per_s": {"about": "Only an estimate, which takes the binding energy for the barrier. Its prefactor of 1e16 per second is assumed, and could be off by two or three powers of ten. Each 0.1 eV of error in the energy is about another, and r²SCAN+rVV10 mostly binds too strongly, so the true rate is probably higher, and may lie outside the range. A reaction may come first.", "150 °C": {"r²SCAN+rVV10": -26, "range_over_the_functionals": [-26, -9]}, "300 °C": {"r²SCAN+rVV10": -15, "range_over_the_functionals": [-15, -3]}}, "in_r²SCAN+rVV10": {"geometry": {"about": "A bond here is a distance within 0.4 Å of the sum of two covalent radii, or 0.3 Å with H.", "binding": "Its Mo is bonded to 1 O of the surface; 1 of its Cl is bonded to 2 Ru of the surface; 1 of its Cl is bonded to 1 Ru of the surface; its O is bonded to 1 Ru of the surface.", "bonds_to_the_surface": {"adsorbate Mo (which had bonds to 4 Cl and 1 O) to surface O (which had bonds to 3 Ru)": {"ang": [2.06], "bond_index_ICOBI": [0.44]}, "adsorbate Cl (which had bonds to 1 Mo) to surface Ru (which had 1 O among its neighbours)": {"ang": [2.44, 2.46], "bond_index_ICOBI": [0.27, 0.27]}, "adsorbate Cl (which had bonds to 1 Mo) to surface Ru": {"ang": [2.45], "bond_index_ICOBI": [0.34]}, "adsorbate O (which had bonds to 1 Mo) to surface Ru": {"ang": [2.13], "bond_index_ICOBI": [0.3]}}, "height_of_its_lowest_O_over_the_outermost_O_ang": 0.94, "its_most_changed_bonds_free_and_adsorbed_ang": {"Mo–Cl": [[2.289, 2.652], [2.289, 2.622], [2.289, 2.305], [2.289, 2.29]], "Mo–O": [[1.651, 1.741]]}, "largest_move_in_the_slab_but_for_H_ang": {"Ru": 0.11}, "shortest_distance_to_its_periodic_images_ang": 6.53}, "parts_of_the_energy_eV": {"straining_the_slab": 0.33, "straining_the_adsorbate": 2.58, "joining_the_two_in_those_shapes": -6.43}, "rVV10's_term_within_the_whole_eV": -0.85, "bader_charges_e": {"net_on_the_adsorbate's_atoms": -0.66, "at_its_closest_bonds_before_and_after": {"adsorbate Mo (which had bonds to 4 Cl and 1 O)": [2.39, 2.12], "surface O (which had bonds to 3 Ru)": [-0.93, -1.03], "adsorbate Cl (which had bonds to 1 Mo)": [-0.44, -0.44], "surface Ru (which had 1 O among its neighbours)": [0.24, 0.36]}}, "dipole_of_the_free_adsorbate_debye": 0.21, "work_function_clean_and_covered_eV": [5.29, 6.03], "d_band_centre_of_the_clean_site_from_the_fermi_level_eV": {"Ru": -1.81}, "vibrations": {"about": "Harmonic and unscaled. The slab is fixed but for atoms bonded to the adsorbate (unless 6.5 or more times as heavy as their partner), so some modes are partly the slab's. The zero-point change is with all of it fixed. The adsorbed list has only modes with over 12% of their kinetic energy on the adsorbate, so it may lack the Mo–O stretching against the surface, in which mostly the slab's lighter atom moves. Modes against the surface are rough, and those under 100 cm⁻¹ aren't listed.", "free_per_cm": [1054, 408, 406, 394, 307, 260, 259, 224, 175, 158, 157], "adsorbed_per_cm": [778, 396, 361, 325, 292, 274, 251, 205, 198, 195, 190, 186, 181, 178, 169, 165, 163, 149, 144, 124, 114, 103], "change_of_zero_point_energy_on_adsorption_eV": 0.01}, "structure": {"about": "In Å, from the slab's nearest atom, with z along the outward normal.", "cell_ang": [[10.788, 0.0, 0.0], [-5.394, 9.343, 0.0], [0.0, 0.0, 28.0]], "adsorbate": ["Mo 1.34 -0.30 1.53", "O 2.32 1.01 0.94", "Cl 3.33 -1.91 0.96", "Cl 0.10 -2.63 1.26", "Cl 2.11 -0.93 3.59", "Cl -0.36 0.82 2.61"], "nearest_atoms_of_the_slab": ["O 0.00 0.00 0.00", "Ru 2.66 1.51 -1.10", "Ru 4.01 -0.84 -1.12", "Ru -0.01 -3.10 -1.14", "Ru 2.71 -3.08 -1.11", "Ru 1.39 -0.83 -1.20", "O 5.46 0.03 -0.01", "O 2.69 -4.78 -0.01", "Ru -0.02 1.66 -1.16", "Ru 5.41 -3.15 -1.22", "Ru -1.46 -0.85 -1.15", "Ru 1.26 3.84 -1.12", "O -2.71 -4.69 0.01", "Ru -2.71 -3.05 -1.12", "Ru 5.39 1.64 -1.13"]}}, "as_the_other_functionals_relaxed_it": {"rev-vdW-DF2": {"lattice_longer_by_percent": 0.5, "bond_from_its_Mo_to_O_ang": 2.07}, "vdW-DF2": {"lattice_longer_by_percent": 3.6, "bond_from_its_Mo_to_O_ang": 2.12}}, "orbital_levels_from_the_vacuum_eV": {"about": "An empty level within 1.2 eV of the vacuum is left out.", "r²SCAN+rVV10": {"free_adsorbate": {"highest_filled": -7.88, "lowest_empty": -6.22}}}, "runs_below": "They are those on the slab with its adsorbate, and any that ran out of memory. The references' had like inputs, and are left out with their warnings. The first steps were stopped after six on purpose, which the DFT code can call a failure.", "run_times": ["relaxations with a learned potential, and not DFT (74 atoms): 20 s on one shared H100.", "search for poses with the learned potential PET-MAD-S 1.6.0 and D3 (74 atoms): 652 s on 16 vCPUs (AMD EPYC).", "r²SCAN+rVV10 first steps from several poses in the DFT code, 4 runs (74 atoms): 402 to 662 s each on 8 vCPUs (AMD EPYC).", "r²SCAN+rVV10 relaxation, 3 runs (74 atoms): 135 to 273 s each on 8 vCPUs (AMD EPYC).", "r²SCAN+rVV10 forces at displaced structures, for vibrations, in the DFT code (74 atoms): 5,456 s on 8 vCPUs (AMD EPYC).", "r²SCAN+rVV10 single point (74 atoms): 1,630 s on 16 vCPUs (AMD EPYC).", "r²SCAN+rVV10 single point (74 atoms): 497 s on 8 vCPUs (AMD EPYC).", "rev-vdW-DF2 relaxation, 2 runs (74 atoms): 134 to 208 s each on 8 vCPUs (AMD EPYC).", "rev-vdW-DF2 single point, 2 runs (74 atoms): 116 to 117 s each on 8 vCPUs (AMD EPYC).", "vdW-DF2 relaxation, 2 runs (74 atoms): 185 to 263 s each on 8 vCPUs (AMD EPYC).", "vdW-DF2 single point, 2 runs (74 atoms): 140 to 151 s each on 8 vCPUs (AMD EPYC)."]}